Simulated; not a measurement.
{"formula": "C16H17NO5", "space_group": "P-1", "property": "orbital make-up of the electronic states", "method": {"name": "r²SCAN+rVV10, with Löwdin's projections of the states", "program": "our DFT code", "known_error": "In our tests on 61 crystals, our DFT code and VASP agreed within 0.05 eV on a centre and 1 point on a share nine times in ten, but another choice of orbitals often changes a share by 10 to 60% of itself, and typically moves a centre by 0.1 eV, or by 0.3 for an early metal's d and 0.7 for a metal's p."}, "notes": ["Our DFT code projects the states on free atoms' orbitals, made orthogonal by Löwdin's method, and our own script averages over energy, so counts and shares are approximate.", "A shell's centre is the mean energy of the middle 80% of its filled states, over all its element's atoms, and its marks are the means around their 10% and 90% points. Its count includes its share of the bonds, so a formally empty shell has one too.", "Energies are from the valence-band top, and states are counted down to −12 eV. A shell may have gaps between its marks, so its centre is a mean and needn't be a level. Weight in a distant band can pull a mark far out, and the centre too.", "The shares of the highest filled and the lowest empty state are means over any states that are degenerate with them. Those within 0.3 eV can differ, since a flatter band nearby can outweigh that state.", "The rest of the states lies in shells that aren't named, such as most elements' outer s, or in no orbital, as between the atoms.", "The remaining notes are on the crystal's structure and ground state.", "In a crystal of molecules, the gap in r²SCAN+rVV10 was typically 35 to 45% narrower than by G₀W₀ in our tests."], "caution": "Some of these results are doubtful; see the notes after them.", "structure": {"cell": {"a": 3.802, "b": 9.329, "c": 19.403, "alpha": 89.72, "beta": 80.72, "gamma": 88.41}, "sites": [["C", "2i", 0.0472, 0.3891, 0.1659], ["C", "2i", 0.0134, 0.6016, 0.9023], ["C", "2i", 0.0175, 0.7385, 0.7976], ["C", "2i", 0.1445, 0.7189, 0.9337], ["C", "2i", 0.1433, 0.8562, 0.8282], ["C", "2i", 0.2076, 0.1802, 0.5144], ["C", "2i", 0.2118, 0.3286, 0.5162], ["C", "2i", 0.2104, 0.8463, 0.8965], ["C", "2i", 0.3065, 0.1025, 0.5695], ["C", "2i", 0.3274, 0.8155, 0.0358], ["C", "2i", 0.3151, 0.3955, 0.573], ["C", "2i", 0.3598, 0.7657, 0.1086], ["C", "2i", 0.455, 0.5857, 0.3175], ["C", "2i", 0.4644, 0.9388, 0.3216], ["C", "2i", 0.4189, 0.1672, 0.6267], ["C", "2i", 0.4234, 0.3192, 0.6285], ["H", "2i", 0.0411, 0.4955, 0.0674], ["H", "2i", 0.148, 0.4799, 0.1907], ["H", "2i", 0.1702, 0.3442, 0.289], ["H", "2i", 0.2175, 0.1667, 0.2843], ["H", "2i", 0.1319, 0.1254, 0.4701], ["H", "2i", 0.1004, 0.7384, 0.1378], ["H", "2i", 0.1381, 0.3916, 0.4735], ["H", "2i", 0.1842, 0.7614, 0.6918], ["H", "2i", 0.1418, 0.908, 0.037], ["H", "2i", 0.1922, 0.9553, 0.7993], ["H", "2i", 0.3502, 0.7613, 0.264], ["H", "2i", 0.3056, 0.9867, 0.5692], ["H", "2i", 0.32, 0.9369, 0.9194], ["H", "2i", 0.3201, 0.5112, 0.5755], ["H", "2i", 0.4146, 0.1534, 0.9933], ["H", "2i", 0.4655, 0.8503, 0.1373], ["H", "2i", 0.5375, 0.6714, 0.1068], ["O", "2i", 0.1971, 0.6989, 0.0007], ["O", "2i", 0.3505, 0.641, 0.263], ["O", "2i", 0.3479, 0.8957, 0.2675], ["O", "2i", 0.4535, 0.454, 0.327], ["O", "2i", 0.481, 0.0697, 0.3342], ["N", "2i", -0.0486, 0.7473, 0.7256]], "relaxed_in": "r²SCAN+rVV10", "starting_structure": "a measured one from the Crystallography Open Database"}, "values": {"filled_shells": {"C 2p": {"electrons_per_atom": 2.7, "centre_eV": -5.08, "lower_mark_eV": -9.7, "upper_mark_eV": -1.3}, "H 1s": {"electrons_per_atom": 0.6, "centre_eV": -6.15, "lower_mark_eV": -10.3, "upper_mark_eV": -3.1}, "O 2p": {"electrons_per_atom": 4.6, "centre_eV": -3.91, "lower_mark_eV": -8.5, "upper_mark_eV": -1.2}, "N 2p": {"electrons_per_atom": 3.9, "centre_eV": -7.88, "lower_mark_eV": -9.8, "upper_mark_eV": -4.5}}, "shares_within_0.3_eV_of_the_valence_band_top_percent": {"C 2p": 67, "O 2p": 26, "H 1s": 4, "N 2p": 1, "the rest": 1}, "shares_within_0.3_eV_of_the_conduction_band_bottom_percent": {"C 2p": 75, "O 2p": 20, "H 1s": 1, "the rest": 4}, "shares_of_the_highest_filled_state_percent": {"C 2p": 70, "O 2p": 24, "H 1s": 4, "N 2p": 1, "the rest": 1}, "shares_of_the_lowest_empty_state_percent": {"C 2p": 76, "O 2p": 20, "the rest": 3}}, "ground_state": {"method": "r²SCAN+rVV10", "program": "our DFT code", "energy_above_hull_meV_per_atom": 167, "magnetic_order": "none"}, "notes_on_the_results": {"notes": ["What a shell has below the lowest energy that is counted, as in the 2s bands of N, O and F, is left out, so its count can be short. That limit may run through a band here, so the marks and centres of H 1s may depend on it.", "The remaining notes are on the crystal's structure and ground state.", "Its volume ends 7% smaller than in the measured structure from which it began. The calculation leaves out thermal and zero-point expansion."]}, "run_times": {"this_property": ["Our DFT code, r²SCAN+rVV10 single point with density of states (78 atoms, 63 k-points, 270-point k-mesh for the density of states): 2.9 min on 16 vCPUs (AMD EPYC)."]}}